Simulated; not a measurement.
{"formula": "Bi3S4", "space_group": "C2/m", "property": "plasma frequency and Fermi velocity", "method": {"name": "r²SCAN+rVV10", "program": "The DFT code and BoltzTraP2 26.3.1", "known_error": "In our tests on 28 metals, its plasma frequencies missed the measured ones by 13% in the median and were mostly too high, most of all in the magnets Fe and FeSn, at 1.7 and 2.6 times the measured."}, "notes": ["BoltzTraP2 interpolated the bands from 314 irreducible k-points. The sums over the Fermi surface are at 300 K, without spin–orbit coupling. The plasma frequency is Drude's, unscreened. All electrons are taken to have one mean free path λ, which isn't calculated. Correlations that make electrons heavier are left out."], "values": {"plasma_frequency_eV": 2.71, "rms_fermi_velocity_1e5_m_per_s": 5.09, "resistivity_times_mean_free_path_1e-16_ohm_m2": 36.4, "lowest_plasma_frequency_eV": 1.39, "highest_plasma_frequency_eV": 3.31, "resistivity_times_mean_free_path_along_best_axis_1e-16_ohm_m2": 23.8, "resistivity_times_mean_free_path_along_worst_axis_1e-16_ohm_m2": 115}, "structure": {"cell": {"a": 14.834, "b": 3.961, "c": 7.173, "beta": 113.12}, "sites": [["Bi", "2a", 0, 0, 0], ["Bi", "4i", 0.2736, 0, 0.2846], ["S", "4i", 0.1274, 0, 0.4507], ["S", "4i", 0.3691, 0, 0.0125]], "relaxed_in": "r²SCAN+rVV10", "starting_structure": "a calculated one from the Alexandria database"}, "ground_state": {"method": "r²SCAN+rVV10", "program": "dft", "energy_above_hull_meV_per_atom": 141, "magnetic_order": "none"}, "notes_on_the_results": {"notes": ["The plasma frequency is 3.31 eV along b, 3.02 at 27° from the normal to the ab plane and 1.39 at 7° from [10−1], with a root mean square of 2.71. On their own k-mesh, these sums have 0.30 states per eV and atom at the Fermi level.", "The resistivity times λ is 23.8 × 10⁻¹⁶ Ω m² along b, 31.5 at 29° from the normal to the ab plane and 115 at 9° from [10−1], with a harmonic mean of 36.4.", "The remaining notes are on the crystal's structure and ground state.", "Another structure of this formula, one built by analogy with a form of Bi₃Se₄, in space group R-3m, lies 28 meV per atom below the crystal.", "Spin–orbit coupling takes the ground state's density of states at the Fermi level from 0.29 to 0.42 per eV per atom."]}, "run_times": {"this_property": ["r²SCAN+rVV10 single point with band energies, 3 runs (7 atoms, 240 k-points): from 9 s (bands at 121 k-points) to 12 s (bands at 320 k-points) on 16 vCPUs (AMD EPYC), summing to 32 s.", "BoltzTraP2, band interpolation and Boltzmann transport, 2 runs (7 atoms, 2 bands): 3 s (121 irreducible k-points) and 3 s (314 irreducible k-points) on 4 vCPUs (AMD EPYC).", "Together these used 8.9 vCPU-minutes."]}}